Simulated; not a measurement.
{"molecule": "TaBr2", "what": "How tantalum dibromide ionises, takes up an electron and breaks into ions, in the gas", "formula": "Br2Ta", "about": "Each species is calculated as one molecule in vacuum, in its lowest form found. Molecules are chosen to fill series, and some have never been made.", "series": ["The ions of MBr2, in the gas", "The ions of TaX2, in the gas", "The ions of TaClₙBr2, in the gas", "The ions of TaCl₂₋ₙBrₙ, in the gas", "The ions of TaBrₙ, in the gas", "Ions by the loss of Br from MBr2, in the gas", "Ions by the loss of X from TaX2, in the gas", "Ions by the loss of Br from TaClₙBr2, in the gas", "Ions by the loss of Br from TaBrₙ, in the gas"], "method": {"program": "PySCF 2.15.1, with density fitting. Our own code converges most of its orbitals, by direct minimisation, moves the atoms, and does some of its sums in a faster order.", "structures": "Relaxed in ωB97X-D3(BJ) and def2-TZVP (def2-SVP on C and H past 12 atoms), with core potentials beyond Kr, and with diffuse s and p functions for an anion. Differences of its forces gave the harmonic vibrations. Hirshfeld's charges and spins rest on spherical, spin-restricted Hartree–Fock atoms in their ground configurations, with fractional fillings.", "search": "A neutral's shapes, conformers and spins were searched with the learned potential OrbMol-v2, and then with DFT. Each ion was relaxed in its likely spins, first in def2-SVP, from the neutral's structure, from forms that the potential proposed and, with up to 8 atoms, from stretched and bent ones. It's the lowest form that any start reached, even if its bonds changed. Other isomers weren't searched for, and may lie lower.", "energies": "Differences of single points on those structures, with all electrons and scalar relativity (X2C), in x2c-TZVPPall with diffuse s, p and d functions (on H, x2c-TZVPall with a diffuse s). Each electronic state is the lowest found in ωB97X-D3(BJ), and the other methods start from it. Open shells are unrestricted, and so is a singlet where that was found to lower it. The main method is ωB97M-V, whose VV10 term is added after convergence, and B2GP-PLYP is a double hybrid. Each species has the spin that is lowest in ωB97M-V, unless all three other functionals put another lower. PBE0, and r²SCAN more so, tend to spread a hole or an extra electron too widely, which makes such ions too stable. An anion counts only if it holds its electron, in ωB97M-V and at its own structure, since the energy of one that doesn't depends on the basis.", "CCSD(T)": "On BHandHLYP's determinant of the same state, in x2c-QZVPPall with diffuse s to f functions (on H, x2c-TZVPPall with diffuse s and p). The empty orbitals are cut to the natural ones with fillings over about 10⁻⁴, and MP2 adds the rest. The valence is correlated, with the outer core of groups 1 to 12 and the filled d shell of groups 13 and 14. It isn't extrapolated to a complete basis.", "shared_terms": "Every method's value includes the same spin–orbit shift, from two-component X2C with Boettger's screening, in a split-valence basis, with 30% exact and 70% non-collinear Slater exchange, whose spin part is scaled where a transition metal's spin would otherwise change. In tests that scaling itself lowered a state by up to 0.14 eV (2% of an ionisation energy), and which states had it isn't recorded. The shift can also miss much of a degenerate level's lowering, which matters most in small radicals of heavy metals. Adiabatic values and thresholds are for 0 K, with the same unscaled zero-point energies. Vertical ones have none. An affinity is positive where the anion lies below the neutral.", "neutrals_whose_search_was_refined_in_PBE0-D3(BJ)_in_dft": ["TaBr2", "TaBr"]}, "checks_against_measurements": ["On 24 measured vertical ionisation energies of transition metals' compounds (d⁰ and d¹⁰ halides and oxides, metallocenes and two carbonyls), ωB97M-V is off by a mean of 0.22 eV (2.3%), which passes the limit of 5% that was set beforehand, as do its trends. It had no case like this one, so this counts as unchecked.", "On 23 measured adiabatic ionisation energies of transition metals' compounds (small oxides, carbonyls, Cp compounds and three monofluorides), ωB97M-V is off by a mean of 0.22 eV (2.9%), which passes the limit of 5% that was set beforehand, as do its trends. It had no case like this one, so this counts as unchecked.", "On 36 measured adiabatic electron affinities of transition metals' compounds (mostly oxides and carbonyls, with only two halides), ωB97M-V is off by a mean of 0.20 eV (9.8%), which passes the limit of 12% that was set beforehand, as do its trends. It had no case like this one, so this counts as unchecked.", "On 14 measured vertical detachment energies (two thirds of them of metal halides' closed-shell anions), ωB97M-V is off by a mean of 0.13 eV (2.7%), but that is too few to judge. It gave no value for 1 more. Its mean signed error is -2.0%, and its largest is 0.22 eV. Its differences between related molecules are 17% off, and 5 of the 5 that are clearly not zero have the right sign. The other methods' mean errors are PBE0-D3(BJ) 11.1% on 14, r²SCAN-D4 15.0% on 14, B2GP-PLYP-D3(BJ) 5.4% on 14, CCSD(T) 1.2% on 14.", "On 16 measured thresholds of dissociative ionisation (of halomethanes, three hydrides and three carbonyls), ωB97M-V is off by a mean of 0.25 eV (2.1%), which passes the limit of 3% that was set beforehand, as do its trends. It had no case like this one, so this counts as unchecked.", "Vertical affinities and the other thresholds have no check of their own."], "check_of_the_search": "120 of these molecules, of up to 25 atoms, were drawn at random and calculated again from other starts, with twice the search. Of 63 main-group ones, 59 kept their ionisation energies and adiabatic affinity within 0.05 eV (about 0.5% of an ionisation energy), and in 1 a value changed by over 0.2 eV or only one search found the ion. Of 57 with a transition metal, 54 kept their ionisation energies and adiabatic affinity within 0.05 eV (about 0.5% of an ionisation energy), and in none a value changed by over 0.2 eV or only one search found the ion.", "check_in_a_second_code": "Psi4 1.11 repeated ωB97M-V's single points for 56 small molecules drawn at random, from its own first guess and with no search for the electronic state. Of 99 adiabatic ionisation energies and affinities, 88 agree within 0.02 eV (about 0.2% of an ionisation energy, or 1% of an affinity), and 9 differ by over 0.1 eV. In 8 of those Psi4's total energies are the higher, as they would be if it stopped in a higher state. The median difference is 0.3 meV. ", "doubts": ["Some of these results are doubtful; see the notes after them."], "ionisation": {"vertical_ionisation_energy": {"eV": {"ωB97M-V": 7.91, "PBE0-D3(BJ)": 7.91, "r²SCAN-D4": 7.85, "B2GP-PLYP-D3(BJ)": 7.78, "CCSD(T)": 7.88}, "agreement": "They agree on its sign, and span 0.13 eV (2% of ωB97M-V's).", "of_which_eV": {"spin–orbit": -0.17}}, "adiabatic_ionisation_energy": {"eV": {"ωB97M-V": 7.58, "PBE0-D3(BJ)": 7.58, "r²SCAN-D4": 7.52, "B2GP-PLYP-D3(BJ)": 7.5, "CCSD(T)": 7.66}, "agreement": "They agree on its sign, and span 0.16 eV (2% of ωB97M-V's).", "of_which_eV": {"zero-point": 0.01, "spin–orbit": -0.12}}, "the_ion's_relaxation_from_the_neutral's_structure_in_ωB97M-V_eV": -0.39, "the_orbital_that_is_emptied_in_ωB97M-V": {"percent_on": {"Ta 5d": 97}, "rms_radius_Å": 1.3, "without_that_electron_it_is_a": "triplet"}}, "attachment": {"vertical_electron_affinity": {"eV": {"ωB97M-V": 1.73, "PBE0-D3(BJ)": 1.37, "r²SCAN-D4": 1.24, "B2GP-PLYP-D3(BJ)": 1.58, "CCSD(T)": 1.62}, "agreement": "They agree on its sign, and span 0.49 eV (28% of ωB97M-V's).", "of_which_eV": {"spin–orbit": 0.08}}, "adiabatic_electron_affinity": {"eV": {"ωB97M-V": 1.89, "PBE0-D3(BJ)": 1.52, "r²SCAN-D4": 1.39, "B2GP-PLYP-D3(BJ)": 1.73, "CCSD(T)": 1.78}, "agreement": "They agree on its sign, and span 0.50 eV (26% of ωB97M-V's).", "of_which_eV": {"zero-point": 0.0, "spin–orbit": 0.22}}, "anion's_vertical_detachment_energy": {"eV": {"ωB97M-V": 1.94, "PBE0-D3(BJ)": 1.58, "r²SCAN-D4": 1.45, "B2GP-PLYP-D3(BJ)": 1.78, "CCSD(T)": 1.82}, "agreement": "They agree on its sign, and span 0.49 eV (25% of ωB97M-V's).", "of_which_eV": {"spin–orbit": 0.22}}, "the_ion's_relaxation_from_the_neutral's_structure_in_ωB97M-V_eV": -0.02, "the_extra_electron's_orbital_in_the_relaxed_anion_in_ωB97M-V": {"percent_on": {"Ta 6s": 60, "Ta 5d": 37}, "rms_radius_Å": 2.1, "without_that_electron_it_is_a": "quartet"}}, "breaking": {"a_threshold_is": "The least energy that an electron has to bring, for two parts at rest in their lowest forms. An ion can appear later than that, since no barrier or rate of breaking is calculated, and attachment happens only at the molecule's resonances, which aren't calculated either. A negative threshold means that the step gives out energy. To break a bond into neutrals or an ion pair, an electron usually has to excite the molecule first, which can take several eV more than the energy given. Only the breaks that are listed were calculated, and another, such as one within a ligand or the loss of H2 or HX, may need less.", "breaks": [{"parts": [{"species": "TaBr", "name": "tantalum monobromide", "spins": {"TaBr": "triplet", "TaBr⁺": "quartet", "TaBr⁻": "quartet"}, "in_ωB97M-V_eV": {"adiabatic ionisation energy": 7.52, "adiabatic electron affinity": 1.28}}, {"species": "Br", "name": "bromine atom", "spins": {"Br": "doublet", "Br⁺": "triplet", "Br⁻": "singlet"}, "in_ωB97M-V_eV": {"adiabatic ionisation energy": 11.71, "adiabatic electron affinity": 3.23}}], "thresholds": [{"bond dissociation energy at 0 K": "TaBr2 → TaBr + Br", "eV": {"ωB97M-V": 4.2, "PBE0-D3(BJ)": 4.65, "r²SCAN-D4": 4.82, "B2GP-PLYP-D3(BJ)": 4.56, "CCSD(T)": 4.37}, "agreement": "They agree on its sign, and span 0.62 eV (15% of ωB97M-V's).", "of_which_eV": {"zero-point": -0.02, "spin–orbit": -0.55}}, {"dissociative ionisation": "e⁻ + TaBr2 → TaBr⁺ + Br + 2 e⁻", "eV": {"ωB97M-V": 11.71, "PBE0-D3(BJ)": 11.81, "r²SCAN-D4": 11.87, "B2GP-PLYP-D3(BJ)": 11.85, "CCSD(T)": 11.82}, "agreement": "They agree on its sign, and span 0.16 eV (1% of ωB97M-V's).", "of_which_eV": {"zero-point": -0.01, "spin–orbit": -0.2}, "dissociation_energy_of_TaBr2⁺_into_these_in_ωB97M-V_eV": 4.13}, {"dissociative ionisation": "e⁻ + TaBr2 → TaBr + Br⁺ + 2 e⁻", "eV": {"ωB97M-V": 15.91, "PBE0-D3(BJ)": 16.4, "r²SCAN-D4": 16.64, "B2GP-PLYP-D3(BJ)": 16.23, "CCSD(T)": 16.05}, "agreement": "They agree on its sign, and span 0.73 eV (5% of ωB97M-V's).", "of_which_eV": {"zero-point": -0.02, "spin–orbit": -0.6}, "dissociation_energy_of_TaBr2⁺_into_these_in_ωB97M-V_eV": 8.33}, {"dissociative attachment": "e⁻ + TaBr2 → TaBr⁻ + Br", "eV": {"ωB97M-V": 2.91, "PBE0-D3(BJ)": 3.29, "r²SCAN-D4": 3.44, "B2GP-PLYP-D3(BJ)": 3.24, "CCSD(T)": 3.06}, "agreement": "They agree on its sign, and span 0.53 eV (18% of ωB97M-V's).", "of_which_eV": {"zero-point": -0.02, "spin–orbit": -0.49}, "dissociation_energy_of_TaBr2⁻_into_these_in_ωB97M-V_eV": 4.8}, {"dissociative attachment": "e⁻ + TaBr2 → TaBr + Br⁻", "eV": {"ωB97M-V": 0.97, "PBE0-D3(BJ)": 1.39, "r²SCAN-D4": 1.5, "B2GP-PLYP-D3(BJ)": 1.32, "CCSD(T)": 1.11}, "agreement": "They agree on its sign, and span 0.53 eV (55% of ωB97M-V's).", "of_which_eV": {"zero-point": -0.02, "spin–orbit": -0.39}, "dissociation_energy_of_TaBr2⁻_into_these_in_ωB97M-V_eV": 2.85}, {"ion pair": "e⁻ + TaBr2 → TaBr⁺ + Br⁻ + e⁻", "eV": {"ωB97M-V": 8.48, "PBE0-D3(BJ)": 8.54, "r²SCAN-D4": 8.54, "B2GP-PLYP-D3(BJ)": 8.62, "CCSD(T)": 8.56}, "agreement": "They agree on its sign, and span 0.14 eV (2% of ωB97M-V's).", "of_which_eV": {"zero-point": -0.01, "spin–orbit": -0.04}}]}], "notes": ["In ωB97M-V the lowest dissociative ionisation here is e⁻ + TaBr2 → TaBr⁺ + Br + 2 e⁻, at 11.71 eV. It's the lowest in the other methods too.", "In ωB97M-V the lowest dissociative attachment here is e⁻ + TaBr2 → TaBr + Br⁻, at 0.97 eV. It's the lowest in the other methods too."]}, "structures": [{"species": "TaBr2", "spin": "quartet", "⟨S²⟩_in_ωB97M-V": 3.76, "spins_relaxed": ["doublet", "quartet"], "electronic_energies_of_other_low_spins_over_this_one_eV": {"doublet": {"ωB97M-V": 0.0, "PBE0-D3(BJ)": 0.26, "r²SCAN-D4": 0.17, "B2GP-PLYP-D3(BJ)": 0.15, "note": "This is a mixture of spins (⟨S²⟩ is 1.13 in ωB97M-V), so the pure doublet's gap may differ much."}}, "in_ωB97X-D3(BJ)": {"parts": [{"part": "Ta", "count": 1, "Hirshfeld_charge_e": 0.32, "Hirshfeld_spin": 2.94}, {"part": "Br", "count": 2, "distances_Å": {"Ta–Br": 2.435}, "Hirshfeld_charge_e": -0.16, "Hirshfeld_spin": 0.03}], "angles_degrees": {"Br–Ta–Br": [180]}, "zero_point_energy_eV": 0.035, "harmonic_wavenumbers_cm⁻¹": "16 17 238 293", "atoms_Å": "Ta 0.000 0.000 0.000; Br 2.294 -0.155 0.801; Br -2.294 0.155 -0.801"}}, {"species": "TaBr2⁺", "spin": "triplet", "⟨S²⟩_in_ωB97M-V": 2.01, "spins_relaxed": ["singlet", "triplet", "quintet"], "electronic_energies_of_other_low_spins_over_this_one_eV": {"singlet": {"ωB97M-V": 0.14, "PBE0-D3(BJ)": 0.21, "r²SCAN-D4": 0.19, "B2GP-PLYP-D3(BJ)": 0.18, "note": "This is a mixture of spins (⟨S²⟩ is 0.93 in ωB97M-V), so the pure singlet's gap may differ much. It's probably about twice as large."}}, "starts_relaxed": {"by the learned potential": 48, "by DFT": 14}, "in_ωB97X-D3(BJ)": {"parts": [{"part": "Ta", "count": 1, "Hirshfeld_charge_e": 0.81, "Hirshfeld_spin": 1.93}, {"part": "Br", "count": 2, "distances_Å": {"Ta–Br": 2.336}, "Hirshfeld_charge_e": 0.1, "Hirshfeld_spin": 0.03}], "angles_degrees": {"Br–Ta–Br": [121]}, "zero_point_energy_eV": 0.044, "harmonic_wavenumbers_cm⁻¹": "60 310 336", "atoms_Å": "Ta 0.000 0.000 0.000; Br 1.557 -0.792 1.551; Br -2.265 -0.542 0.180"}}, {"species": "TaBr2⁻", "spin": "triplet", "⟨S²⟩_in_ωB97M-V": 2.02, "spins_relaxed": ["singlet", "triplet", "quintet"], "electronic_energies_of_other_low_spins_over_this_one_eV": {"singlet": {"ωB97M-V": 0.32, "PBE0-D3(BJ)": 0.21, "r²SCAN-D4": -0.07, "B2GP-PLYP-D3(BJ)": 0.21, "note": "This is a mixture of spins (⟨S²⟩ is 1.01 in ωB97M-V), so the pure singlet's gap may differ much. It's probably about twice as large."}}, "starts_relaxed": {"by the learned potential": 48, "by DFT": 18}, "in_ωB97X-D3(BJ)": {"parts": [{"part": "Ta", "count": 1, "Hirshfeld_charge_e": -0.32, "Hirshfeld_spin": 1.95}, {"part": "Br", "count": 2, "distances_Å": {"Ta–Br": 2.49}, "Hirshfeld_charge_e": -0.34, "Hirshfeld_spin": 0.03}], "angles_degrees": {"Br–Ta–Br": [180]}, "zero_point_energy_eV": 0.033, "harmonic_wavenumbers_cm⁻¹": "43 43 199 250", "atoms_Å": "Ta 0.000 0.000 0.000; Br 2.335 -0.138 0.854; Br -2.336 0.158 -0.848"}}], "notes_on_the_results": {"doubts": ["The spin–orbit shift, which is only rough for a transition metal's ions, is 0.60 eV for e⁻ + TaBr2 → TaBr + Br⁺ + 2 e⁻ (and over 0.3 eV for 3 more thresholds).", "The doublet of TaBr2 lies too close to its quartet to be sure of its spin.", "The methods disagree on the spin of TaBr2⁻: the singlet is lower in r²SCAN-D4, by up to 0.07 eV. The relaxed TaBr2⁻ is taken as the triplet in every method.", "The methods disagree on the spin of TaBr: the quintet is lower in PBE0-D3(BJ) and r²SCAN-D4, by up to 0.28 eV. The relaxed TaBr is taken as the triplet in every method.", "The methods disagree on the spin of TaBr: the singlet is lower in r²SCAN-D4, by up to 0.02 eV. The relaxed TaBr is taken as the triplet in every method.", "In the reference determinant of B2GP-PLYP-D3(BJ), TaBr is a mixture of spins (⟨S²⟩ is 2.40, against 2.00 for a pure triplet), which makes B2GP-PLYP-D3(BJ) less sure."]}, "run_times": ["ωB97X-D3(BJ) relaxations of a neutral species, with its vibrations, and its single points in four functionals and with spin–orbit coupling, and its ions at that structure, its Hartree–Fock orbitals and its dipole in small fields, in PySCF, 3 runs (1 to 3 atoms): 18 to 951 s each on 4 vCPUs (AMD EPYC).", "CCSD(T) in a quadruple-zeta basis, in PySCF, 6 runs (3 atoms): 180 to 397 s each on 8 vCPUs (AMD EPYC).", "search over the ions' shapes, conformers and spins, with the learned potential OrbMol-v2 (3 atoms): 29 s on 4 vCPUs (AMD EPYC).", "ωB97X-D3(BJ) relaxations of a cation, with its vibrations, and its single points in four functionals and with spin–orbit coupling, in PySCF, 3 runs (1 to 3 atoms): 17 to 1,258 s each on 4 vCPUs (AMD EPYC).", "ωB97X-D3(BJ) relaxations of an anion, with its vibrations, and its single points in four functionals and with spin–orbit coupling, in PySCF, 3 runs (1 to 3 atoms): 22 to 1,703 s each on 4 vCPUs (AMD EPYC).", "CCSD(T) in a quadruple-zeta basis, in PySCF, 6 runs (1 to 2 atoms): 13 to 391 s each on 4 vCPUs (AMD EPYC, Intel Xeon)."]}